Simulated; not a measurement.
{"title": "an adsorbed RuBr taking Br from the terrace, and leaving as RuBr₂, on Ru(0001) with 4 Br on the cell's terrace", "sort": "a metal adatom's uptake of a ligand, and its desorption", "process": "chemical etching, by neutral molecules or atoms in a vacuum, with no ions, light or solvent", "equation": "*RuBr + *Br → RuBr₂(g)", "notation": "A star marks an atom or group that is bound to the metal, and (g) one molecule in the gas. The adatom is written with every ligand that touches it, whether or not that also touches the terrace.", "surface": "Ru(0001), with one Ru adatom as *RuBr, and 4 further Br on the terrace in each cell (4.0 per nm²). A learned potential relaxed 240 arrangements, and DFT 3 of the lowest that have just those ligands on the adatom, a further Br near it and a whole terrace. The lowest that kept those ligands and the terrace in DFT is used, and another form may be lower.", "series": [{"series": "A metal's adatom takes a ligand from the terrace and desorbs (the element that it takes: Br; the atoms of that element that it already has: 1; its other ligands, which are O atoms: 0; the atoms of that element on the cell's terrace: 4)", "what_changes": "the metal and its face", "here": "Ru on Ru(0001)"}, {"series": "A metal's adatom takes a ligand from the terrace and desorbs (the metal and its face: Ru on Ru(0001); the atoms of that element that it already has: 1; its other ligands, which are O atoms: 0; the atoms of that element on the cell's terrace: 4)", "what_changes": "the element that it takes", "here": "Br"}, {"series": "A metal's adatom takes a ligand from the terrace and desorbs (the metal and its face: Ru on Ru(0001); the element that it takes: Br; its other ligands, which are O atoms: 0; the atoms of that element on the cell's terrace: 4)", "what_changes": "the atoms of that element that it already has", "here": 1}, {"series": "A metal's adatom takes a ligand from the terrace and desorbs (the metal and its face: Ru on Ru(0001); the element that it takes: Br; the atoms of that element that it already has: 1; its other ligands, which are O atoms: 0)", "what_changes": "the atoms of that element on the cell's terrace", "here": 4}], "method": {"slab": "The slab was cut from the bulk crystal, with 4 atomic layers. The lowest 2 are held at the bulk's places. For this record DFT relaxed all but the 32 held atoms of the slab's 70 (Ru₆₅Br₅), in a periodic cell of 10.79 by 10.79 Å at 120° (1.01 nm²) that is 22.5 Å high.", "dft": "Plane-wave PAW DFT, with a cutoff of 510 eV (around which the plane waves fade out), a 3×3 mesh of k-points shifted from Γ by 0.5 and 0.5 of a step, Gaussian smearing of 0.2 eV and a dipole correction. Each gas is one molecule in a box, at the same cutoff. Structures were converged on r²SCAN+rVV10's own forces, to 0.03 eV/Å unless a doubt says otherwise, by our optimiser, in which a learned potential only chooses the next point. Each energy is then a single point with a search for lower electronic states, magnetic ones included. The values in rev-vdW-DF2 and RPBE are such single points on r²SCAN+rVV10's structures, and not those methods' own minima or saddles. RPBE has no dispersion term, so can put a state that dispersion binds, as it does a large adsorbed molecule, far too high.", "search": "Paths were searched with the potential PET-MAD (PET-MAD-S 1.6, learned from r²SCAN without spin), with D3(BJ) added. From 6 choices of reacting atoms it relaxed 391 poses with the bonds half made, tried to climb from 36 of them to saddles, and drove the bonds from 40 other starts, and found 54 paths, repeats included. The choices were of these sorts: with Br pulled along the terrace; with Br pulled off the terrace. 8 of the lowest paths were then tried in DFT. Each saddle has a negative curvature in DFT, and was followed down on both sides. A lower path, or another reaction altogether, may exist. Beside those counts, a second search from 59 new starts, with another learned potential, offered DFT three further paths. DFT's choice at that stage came from it. A further search with the first potential set a terrace's Br down all around the group, and pulled it in from 6 places where it came to rest. That gave no path, or none that looked clearly better, for DFT to follow. The path from those searches leaves out a move of over 1 Å on the terrace. So a learned potential tried 262 hops, turns and uptakes, in search of a whole route, with any minima that the terrace's symmetry or an exchange of like atoms relates taken as one. DFT sized 1 route, by a few steps of relaxation at new minima, and across the proposed modes of new saddles. The record gives the best that DFT then followed, with each saddle converged and followed down on both sides. Not every saddle's vibrations were calculated, and at those without, only a few directions were tested for a second negative curvature.", "zero_point_terms": "They are harmonic, from the vibrations of 9 atoms at and around the reacting bonds, with all the others held.", "warnings": "The optimiser's points go through the program's interface for dynamics, which can warn of a trajectory's energy whenever the search jumps to an unrelated structure. A real change of electronic state at a given structure shows against its single point, and is then listed as a doubt."}, "known_errors": ["This sort of step hasn't been checked against measurements. In a related check of 14 measured bonds of H, O, Cl and I atoms to metals, r²SCAN+rVV10 overbound by a mean 12% (28% in the four with a halogen), where RPBE erred by 5%.", "In 25 such steps whose site and path were searched again, from other seeds and harder, the barrier moved by a mean 0.09 eV (16%). It fell by 0.1 to 0.2 eV in four, and rose by 0.1 to 0.5 eV in six. ", "Energies are electronic ones, extrapolated to no smearing, with no zero-point, thermal or entropy terms and no spin–orbit coupling. They hold for this slab and coverage, and the slab's size wasn't varied for this case.", "The adatom stands for one that a step edge, an ion or earlier etching has supplied, and the cost of making it isn't included. Real metals often etch through a thicker reacted layer, or as dimers and trimers, which weren't calculated."], "doubts": ["The leaving molecule has an open shell, for which semilocal DFT without spin–orbit coupling is less sure. That bears only on the energies to the gas.", "Some of these results are doubtful; see the notes after them."], "reacting_bonds": {"mechanism_searched": "The adatom binds one more Br, which may also stay bound to the terrace. The path ends at the adsorbed RuBr₂, if that has a minimum, and the desorption is then given only as an energy.", "bonds_to_form": ["Ru65–Br69"], "bonds_free_to_break_or_stay": ["Ru58–Br69", "Ru59–Br69", "Ru63–Br69"]}, "outcome": "4 saddles were found on the path. The step's largest rise is from the surface before the step to the products apart. The new bond forms over another saddle than the barrier's, which r²SCAN+rVV10 puts at +0.31 eV from the surface before the step. At the path's end the new ligand is on 1 terrace atom.", "values": [{"quantity": "barrier", "definition": "The energy of saddle 1 less that of the surface before the step. It's the path's largest rise from a minimum to a later saddle. Each method takes its own largest such value, among the sound states that it calculated, so in RPBE it's from the surface before the step to saddle 4. Another of the path's saddles or minima, which is less sure or has reacted further, would give 0.54 eV in rev-vdW-DF2.", "eV": {"r²SCAN+rVV10": 0.38, "rev-vdW-DF2": 0.41, "RPBE": 0.74}, "agreement": "The slab's 2 methods with dispersion span 0.03 eV, or 8% of r²SCAN+rVV10's value.", "zero_point_term_to_add_eV": {"r²SCAN+rVV10": -0.01}}, {"quantity": "reverse barrier", "definition": "The energy of saddle 1 less that of the path's end. It's the largest such rise on the way back from the path's end, from a minimum that has the new bond, and before any clearly lower one that lacks it. Each method takes its own largest such value, among the sound states that it calculated, so in RPBE it's from the path's end to saddle 4. Another of the path's saddles or minima, which is less sure or has reacted further, would give 0.45 eV in rev-vdW-DF2.", "eV": {"r²SCAN+rVV10": 0.34, "rev-vdW-DF2": 0.33, "RPBE": 0.5}, "agreement": "The slab's 2 methods with dispersion span 0.01 eV, or 3% of r²SCAN+rVV10's value.", "zero_point_term_to_add_eV": {"r²SCAN+rVV10": -0.02}}, {"quantity": "largest rise", "definition": "Each method's own largest rise from one state to a later one, between the reactants and the products, among the states that it calculated. In r²SCAN+rVV10 it's from the surface before the step to the products apart.", "eV": {"r²SCAN+rVV10": 5.16, "rev-vdW-DF2": 5.41, "RPBE": 3.64}, "agreement": "The slab's 2 methods with dispersion span 0.25 eV, or 5% of r²SCAN+rVV10's value.", "zero_point_term_to_add_eV": {"r²SCAN+rVV10": -0.03}}, {"quantity": "reaction energy", "definition": "The energy of the products apart less that of the surface before the step. It's negative where the step releases energy. The surface after is the lowest of 3 relaxed forms.", "eV": {"r²SCAN+rVV10": 5.16, "rev-vdW-DF2": 5.41, "RPBE": 3.64}, "agreement": "The slab's 2 methods with dispersion agree on the sign, and span 0.25 eV, or 5% of r²SCAN+rVV10's value. RPBE, without dispersion, has the same sign as r²SCAN+rVV10.", "zero_point_term_to_add_eV": {"r²SCAN+rVV10": -0.03}}, {"quantity": "reaction energy before anything leaves", "definition": "The energy of the path's end less that of the surface before the step. The path's end may not be the adsorbed product's lowest form.", "eV": {"r²SCAN+rVV10": 0.04, "rev-vdW-DF2": 0.08, "RPBE": 0.24}, "agreement": "The slab's 2 methods with dispersion agree on the sign, and span 0.04 eV. RPBE, without dispersion, has the same sign as r²SCAN+rVV10.", "zero_point_term_to_add_eV": {"r²SCAN+rVV10": 0.0}}, {"quantity": "desorption energy of what leaves", "definition": "The energy of the products apart less that of the path's end. It includes the surface's relaxation afterwards, and no barrier to it was searched for. The path's end may not be the adsorbed product's lowest form.", "eV": {"r²SCAN+rVV10": 5.12, "rev-vdW-DF2": 5.33, "RPBE": 3.4}, "agreement": "The slab's 2 methods with dispersion agree on the sign, and span 0.21 eV, or 4% of r²SCAN+rVV10's value. RPBE, without dispersion, has the same sign as r²SCAN+rVV10.", "zero_point_term_to_add_eV": {"r²SCAN+rVV10": -0.04}}, {"quantity": "reaction energy to the lowest adsorbed product found", "definition": "The energy of the lowest adsorbed product found, less that of the surface before the step. It came from a later check, which compared the minima that DFT had already met with any new ones that a learned potential proposed and DFT relaxed. No path to it is given. In it the adatom is on 4 terrace atoms, and has Br at 2.42 Å (on 1 terrace atom) and Br at 2.45 Å (on 1 terrace atom).", "eV": {"r²SCAN+rVV10": -0.15, "rev-vdW-DF2": -0.1, "RPBE": 0.12}, "agreement": "The slab's 2 methods with dispersion agree on the sign, and span 0.05 eV, or 33% of r²SCAN+rVV10's value. RPBE, without dispersion, has the opposite sign to r²SCAN+rVV10."}, {"quantity": "desorption energy from the lowest adsorbed product found", "definition": "The energy of the products apart less that of this adsorbed product. No barrier to it was searched for.", "eV": {"r²SCAN+rVV10": 5.31, "rev-vdW-DF2": 5.52, "RPBE": 3.53}, "agreement": "The slab's 2 methods with dispersion agree on the sign, and span 0.21 eV, or 4% of r²SCAN+rVV10's value. RPBE, without dispersion, has the same sign as r²SCAN+rVV10."}], "rate_constants": {"about": "log₁₀ of rates in s⁻¹ over one saddle at one site, by harmonic transition-state theory. Each takes its method's energies, and r²SCAN+rVV10's quantum vibrations of the atoms that the zero-point terms cover, with those under 50 cm⁻¹ raised to that. The spread is that of the methods with dispersion. It isn't the whole error, since tunnelling, other paths, anharmonic motion and the other atoms' entropy are left out. None is given where a barrier is too low for the theory, or from a molecule that the method binds by under 3kT. They haven't been checked against measurements, and aren't rates of growth or etching.", "tables": [{"of": "From the surface before the step over saddle 1. The products lie above this saddle, so the whole step can be far slower. In RPBE another of the path's rises is larger, so there the step can be slower than this.", "rates": [{"celsius": 25, "log10_per_second": {"r²SCAN+rVV10": 6.4, "rev-vdW-DF2": 5.9, "RPBE": 3.6}, "spread_in_decades": 0.5}, {"celsius": 250, "log10_per_second": {"r²SCAN+rVV10": 9.2, "rev-vdW-DF2": 8.9, "RPBE": 7.6}, "spread_in_decades": 0.3}, {"celsius": 600, "log10_per_second": {"r²SCAN+rVV10": 10.6, "rev-vdW-DF2": 10.4, "RPBE": 9.7}, "spread_in_decades": 0.2}]}, {"of": "Backwards from the path's end over saddle 1. In RPBE another of the path's rises is larger, so there the step can be slower than this.", "rates": [{"celsius": 25, "log10_per_second": {"r²SCAN+rVV10": 7.2, "rev-vdW-DF2": 7.4, "RPBE": 7.8}, "spread_in_decades": 0.2}, {"celsius": 250, "log10_per_second": {"r²SCAN+rVV10": 9.7, "rev-vdW-DF2": 9.8, "RPBE": 10.0}, "spread_in_decades": 0.1}, {"celsius": 600, "log10_per_second": {"r²SCAN+rVV10": 11.0, "rev-vdW-DF2": 11.1, "RPBE": 11.2}, "spread_in_decades": 0.1}]}]}, "notes": ["In the surface after the step the other adsorbed Br atoms are in the lowest arrangement that was relaxed for this record, so the energies to the gas include their rearranging.", "In rev-vdW-DF2 the atoms' moments differ much from r²SCAN+rVV10's in saddle 1, saddle 2, saddle 3 and saddle 4.", "In RPBE the atoms' moments differ much from r²SCAN+rVV10's in saddle 1, saddle 2 and saddle 3."], "states": {"about": "All of these are r²SCAN+rVV10's, unless a key names another method. An atom's number is its place in the cell, and a bonded neighbour is any atom within about 1.3 times the sum of the covalent radii, which at a saddle can be a mere contact. Energies count from the surface before the step, with any arriving gas far away. An imaginary wavenumber is from DFT's curvature along a direction that the optimiser's model gave, so its size is a lower limit. Atoms' moments are Hirshfeld's. Where a molecule has no bound empty level, its LUMO is a state of its box. A d band's centre is taken from 10 eV below the Fermi level to 5 eV above. The dipole is the whole cell's, and is positive where its positive end is on top.", "in_order": [{"state": "the surface before the step", "is": "a minimum", "energy_eV": 0.0, "lengths_Å": {"Ru65–Br69": 3.54, "Ru58–Br69": 2.57, "Ru59–Br69": 2.65, "Ru63–Br69": 2.58}, "bonded_neighbours_Å": {"Ru58": "9 Ru at 2.55 to 2.73, Br69 2.57", "Ru59": "10 Ru at 2.48 to 2.90, Br69 2.65", "Ru63": "9 Ru at 2.56 to 2.74, Br69 2.58", "Ru65": "Ru60 2.32, Ru55 2.34, Ru59 2.48, Br66 2.37", "Br69": "Ru58 2.57, Ru63 2.58, Ru59 2.65"}, "bader_charges_e": {"Ru58": 0.08, "Ru59": 0.08, "Ru63": 0.07, "Ru65": 0.22, "Br69": -0.35}, "moments_muB": {"cell": 0.84, "Ru58": 0.0, "Ru59": 0.03, "Ru63": 0.0, "Ru65": 0.49, "Br69": 0.01}, "work_function_eV": 5.19, "d_band_centres_from_the_fermi_level_eV": {"Ru58": -1.86, "Ru59": -1.98, "Ru63": -1.86, "Ru65": -1.66}, "dipole_e_Å": -0.04}, {"state": "the path's start", "is": "a minimum", "energy_eV": 0.0, "lengths_Å": {"Ru65–Br69": 3.54, "Ru58–Br69": 2.57, "Ru59–Br69": 2.65, "Ru63–Br69": 2.58}}, {"state": "saddle 1", "is": "a saddle", "energy_eV": 0.38, "lengths_Å": {"Ru65–Br69": 3.47, "Ru58–Br69": 2.58, "Ru59–Br69": 2.72, "Ru63–Br69": 2.59}, "angles_deg": {"Ru58–Br69–Ru65": 96, "Ru59–Br69–Ru65": 44, "Ru63–Br69–Ru65": 94}, "imaginary_wavenumber_per_cm": 60, "bonded_neighbours_Å": {"Ru58": "9 Ru at 2.57 to 2.73, Br69 2.58", "Ru59": "10 Ru at 2.41 to 2.92, Br69 2.72", "Ru63": "9 Ru at 2.56 to 2.74, Br69 2.59", "Ru65": "Ru60 2.30, Ru59 2.41, Ru55 2.48, Br66 2.43", "Br69": "Ru58 2.58, Ru63 2.59, Ru59 2.72"}, "bader_charges_e": {"Ru58": 0.07, "Ru59": 0.07, "Ru63": 0.07, "Ru65": 0.19, "Br69": -0.37}, "moments_muB": {"cell": 1.0, "Ru58": -0.02, "Ru59": 0.07, "Ru63": -0.02, "Ru65": 0.8, "Br69": 0.0}, "work_function_eV": 4.87, "dipole_e_Å": 0.13}, {"state": "intermediate 1", "is": "a minimum", "energy_eV": 0.3, "lengths_Å": {"Ru65–Br69": 3.41, "Ru58–Br69": 2.59, "Ru59–Br69": 2.8, "Ru63–Br69": 2.6}, "other_bonds_since_the_reactants": "Ru55–Br66 formed"}, {"state": "saddle 2", "is": "a saddle", "energy_eV": 0.33, "lengths_Å": {"Ru65–Br69": 3.4, "Ru58–Br69": 2.6, "Ru59–Br69": 2.66, "Ru63–Br69": 2.6}, "angles_deg": {"Ru58–Br69–Ru65": 100, "Ru59–Br69–Ru65": 46, "Ru63–Br69–Ru65": 98}, "imaginary_wavenumber_per_cm": 27, "bonded_neighbours_Å": {"Ru58": "9 Ru at 2.56 to 2.73, Br69 2.60", "Ru59": "10 Ru at 2.48 to 2.87, Br69 2.66", "Ru63": "9 Ru at 2.56 to 2.74, Br69 2.60", "Ru65": "Ru60 2.33, Ru59 2.48, Ru55 2.51, Br66 2.61", "Br69": "Ru63 2.60, Ru58 2.60, Ru59 2.66"}, "bader_charges_e": {"Ru58": 0.07, "Ru59": 0.07, "Ru63": 0.07, "Ru65": 0.19, "Br69": -0.39}, "moments_muB": {"cell": 2.49, "Ru58": -0.02, "Ru59": 0.15, "Ru63": -0.01, "Ru65": 1.62, "Br69": 0.01}, "work_function_eV": 4.5, "dipole_e_Å": 0.33, "other_bonds_since_the_reactants": "Ru55–Br66 formed"}, {"state": "intermediate 2", "is": "a minimum", "energy_eV": 0.31, "lengths_Å": {"Ru65–Br69": 3.44, "Ru58–Br69": 2.61, "Ru59–Br69": 2.64, "Ru63–Br69": 2.6}, "other_bonds_since_the_reactants": "Ru51–Br66 and Ru55–Br66 formed"}, {"state": "saddle 3", "is": "a saddle", "energy_eV": 0.32, "lengths_Å": {"Ru65–Br69": 3.59, "Ru58–Br69": 2.6, "Ru59–Br69": 2.61, "Ru63–Br69": 2.6}, "angles_deg": {"Ru58–Br69–Ru65": 100, "Ru59–Br69–Ru65": 47, "Ru63–Br69–Ru65": 101}, "imaginary_wavenumber_per_cm": 21, "bonded_neighbours_Å": {"Ru58": "9 Ru at 2.55 to 2.73, Br69 2.60", "Ru59": "Br69 2.61, 10 Ru at 2.62 to 2.81", "Ru63": "9 Ru at 2.55 to 2.74, Br69 2.60", "Ru65": "Ru60 2.39, Ru55 2.39, Ru59 2.62, Br66 2.75", "Br69": "Ru63 2.60, Ru58 2.60, Ru59 2.61"}, "bader_charges_e": {"Ru58": 0.08, "Ru59": 0.06, "Ru63": 0.07, "Ru65": 0.18, "Br69": -0.38}, "moments_muB": {"cell": 2.93, "Ru58": 0.0, "Ru59": 0.13, "Ru63": 0.0, "Ru65": 1.85, "Br69": 0.01}, "work_function_eV": 4.51, "dipole_e_Å": 0.33, "other_bonds_since_the_reactants": "Ru51–Br66 and Ru55–Br66 formed"}, {"state": "intermediate 3", "is": "a minimum", "energy_eV": 0.28, "lengths_Å": {"Ru65–Br69": 3.59, "Ru58–Br69": 2.72, "Ru59–Br69": 2.57, "Ru63–Br69": 2.57}, "other_bonds_since_the_reactants": "Ru51–Br66 and Ru56–Br66 formed, and Ru56–Br68 parted"}, {"state": "saddle 4", "is": "a saddle", "energy_eV": 0.31, "lengths_Å": {"Ru65–Br69": 2.97, "Ru58–Br69": 3.21, "Ru59–Br69": 2.54, "Ru63–Br69": 2.74}, "angles_deg": {"Ru58–Br69–Ru65": 100, "Ru59–Br69–Ru65": 56, "Ru63–Br69–Ru65": 111}, "imaginary_wavenumber_per_cm": 41, "bonded_neighbours_Å": {"Ru58": "9 Ru at 2.56 to 2.73, Br68 2.69", "Ru59": "Br69 2.54, 10 Ru at 2.60 to 2.82", "Ru63": "9 Ru at 2.57 to 2.77, Br69 2.74", "Ru65": "Ru60 2.42, Ru55 2.43, Ru59 2.60, Br66 2.74, Br69 2.97", "Br69": "Ru59 2.54, Ru63 2.74, Ru65 2.97"}, "bader_charges_e": {"Ru58": 0.09, "Ru59": 0.07, "Ru63": 0.06, "Ru65": 0.24, "Br69": -0.42}, "moments_muB": {"cell": 2.97, "Ru58": 0.01, "Ru59": 0.17, "Ru63": 0.02, "Ru65": 1.82, "Br69": 0.03}, "work_function_eV": 4.51, "dipole_e_Å": 0.33, "other_bonds_since_the_reactants": "Ru51–Br66, Ru56–Br66 and Ru58–Br68 formed, and Ru56–Br68 parted"}, {"state": "the path's end", "is": "a minimum", "energy_eV": 0.04, "lengths_Å": {"Ru65–Br69": 2.44, "Ru58–Br69": 3.71, "Ru59–Br69": 2.56, "Ru63–Br69": 3.75}, "bonded_neighbours_Å": {"Ru58": "9 Ru at 2.56 to 2.72, Br68 2.58", "Ru59": "Br69 2.56, 10 Ru at 2.60 to 2.86", "Ru63": "9 Ru at 2.55 to 2.71", "Ru65": "Ru55 2.33, Ru60 2.33, Ru59 2.85, Ru56 3.02, Br69 2.44, Br66 2.46", "Br69": "Ru65 2.44, Ru59 2.56"}, "bader_charges_e": {"Ru58": 0.07, "Ru59": 0.07, "Ru63": 0.0, "Ru65": 0.28, "Br69": -0.38}, "work_function_eV": 4.71, "dipole_e_Å": 0.22, "other_bonds_since_the_reactants": "Ru56–Br66 and Ru58–Br68 formed, and Ru56–Br68 parted"}, {"state": "the surface after the step", "is": "a minimum", "bonded_neighbours_Å": {"Ru58": "9 Ru at 2.54 to 2.72", "Ru59": "9 Ru at 2.58 to 2.73, Br70 2.60", "Ru63": "9 Ru at 2.55 to 2.71"}, "bader_charges_e": {"Ru58": -0.03, "Ru59": 0.05, "Ru63": -0.03}, "work_function_eV": 4.74, "dipole_e_Å": 0.22}, {"state": "the leaving gas", "is": "a molecule of RuBr₂", "lengths_Å": {"Ru65–Br69": 2.37}, "bonded_neighbours_Å": {"Ru65": "Br69 2.37, Br66 2.37", "Br69": "Ru65 2.37"}, "bader_charges_e": {"Ru65": 0.88, "Br69": -0.44}, "moments_muB": {"molecule": 4.0, "Ru65": 3.36, "Br66": 0.32, "Br69": 0.32}, "homo_lumo_gap_eV": {"r²SCAN+rVV10": 1.35}}]}, "structures": {"about": "Positions in Å of the reacting groups and the atoms that hold them, with the vacuum along +z. The minima and saddles are r²SCAN+rVV10's. The slab is periodic in its plane, so two bonded atoms may be printed a cell apart.", "the path's start": "Ru51 -1.34 5.46 12.30; Ru55 1.22 5.39 12.36; Ru56 -0.02 7.79 12.31; Ru58 5.39 3.13 12.29; Ru59 4.12 5.40 12.38; Ru60 2.70 7.89 12.35; Ru63 6.75 5.43 12.29; Ru65 2.54 6.32 14.05; Br66 2.32 6.55 16.40; Br69 5.58 4.55 14.42", "saddle 1": "Ru51 -1.34 5.46 12.30; Ru55 1.22 5.39 12.38; Ru56 -0.02 7.80 12.30; Ru58 5.39 3.13 12.29; Ru59 4.14 5.39 12.36; Ru60 2.69 7.92 12.35; Ru63 6.75 5.42 12.29; Ru65 2.75 6.38 14.06; Br66 0.96 5.47 15.44; Br69 5.64 4.52 14.45", "saddle 2": "Ru51 -1.34 5.47 12.31; Ru55 1.26 5.40 12.37; Ru56 -0.02 7.81 12.29; Ru58 5.38 3.13 12.29; Ru59 4.12 5.40 12.36; Ru60 2.70 7.90 12.34; Ru63 6.74 5.43 12.29; Ru65 2.71 6.42 14.14; Br66 0.37 5.51 14.84; Br69 5.55 4.58 14.45", "saddle 3": "Ru51 -1.31 5.46 12.34; Ru55 1.27 5.39 12.28; Ru56 0.00 7.80 12.30; Ru58 5.38 3.13 12.29; Ru59 4.08 5.43 12.40; Ru60 2.71 7.88 12.35; Ru63 6.73 5.43 12.29; Ru65 2.38 6.36 14.17; Br66 -0.24 5.80 14.75; Br69 5.50 4.61 14.43", "saddle 4": "Ru51 -1.30 5.47 12.33; Ru55 1.28 5.38 12.28; Ru56 0.00 7.76 12.29; Ru58 5.38 3.09 12.30; Ru59 4.09 5.42 12.36; Ru60 2.70 7.87 12.34; Ru63 6.71 5.46 12.32; Ru65 2.48 6.32 14.18; Br66 -0.21 6.59 14.64; Br69 5.23 5.29 14.62", "the path's end": "Ru51 -1.36 5.45 12.30; Ru55 1.23 5.33 12.34; Ru56 -0.02 7.76 12.36; Ru58 5.39 3.12 12.29; Ru59 4.08 5.43 12.38; Ru60 2.72 7.94 12.36; Ru63 6.74 5.44 12.29; Ru65 2.11 6.54 14.12; Br66 -0.07 7.36 14.93; Br69 4.09 5.38 14.94"}, "notes_on_the_results": {"doubts": ["At saddle 1 none of the step's own bonds is clearly forming or breaking: each is either well beyond a bond's length or little changed by the unstable mode, in which Br66 moves most. So it's either a very loose saddle or that of another motion on the way, such as a group's turning. Values that rest on it are this path's, and a better path may lie lower."]}, "run_times": ["search for an adatom's site with the learned potential PET-MAD and D3(BJ), 2 runs (70 atoms): 384 to 397 s each on 16 vCPUs (AMD EPYC).", "r²SCAN+rVV10 relaxation, with the learned potential PET-MAD choosing the steps, 13 runs (67 to 70 atoms): 113 to 1,735 s each on 16 vCPUs (AMD EPYC, AMD EPYC 9755, Intel Xeon, Intel Xeon 6975P-C).", "r²SCAN+rVV10 single point, with a search for lower electronic states, 23 runs (67 to 70 atoms): 494 to 1,804 s each on 16 vCPUs (AMD EPYC, AMD EPYC 9755, Intel Xeon, Intel Xeon 6975P-C).", "r²SCAN+rVV10 relaxations of a molecule in the DFT code, from several shapes and spins (3 atoms): 2,733 s on 8 vCPUs (Intel Xeon).", "starts for a second search with the learned potential PET-MAD and D3(BJ), 2 runs (70 atoms): 188 to 278 s each on 8 vCPUs (AMD EPYC).", "searches for saddles and their ends with a learned potential, and not DFT, 7 runs (70 atoms): 10 to 106 s each on one shared H100.", "single points on a second search's paths with the learned potential PET-MAD and D3(BJ), 2 runs (70 atoms): 30 to 60 s each on 4 vCPUs (AMD EPYC).", "search for the step's paths with the learned potential PET-MAD and D3(BJ), 2 runs (70 atoms): 1,175 to 1,420 s each on 16 vCPUs (AMD EPYC).", "r²SCAN+rVV10 search for saddles and their ends in the DFT code, with the learned potential PET-MAD choosing the steps, 2 runs (70 atoms): 12,877 to 16,848 s each on 16 vCPUs (AMD EPYC, Intel Xeon).", "relaxations with the learned potential PET-MAD and D3(BJ) (67 atoms): 235 s on 8 vCPUs (AMD EPYC).", "r²SCAN+rVV10 relaxation of a molecule in the DFT code, with the learned potential PET-MAD choosing the steps, 2 runs (3 atoms): 45 to 180 s each on 8 vCPUs (AMD EPYC, Intel Xeon).", "r²SCAN+rVV10 single point of a molecule in the DFT code, with a search for lower electronic states, 2 runs (3 atoms): 31 to 53 s each on 8 vCPUs (AMD EPYC, Intel Xeon).", "rev-vdW-DF2 single point of a molecule in the DFT code, with a search for lower electronic states (3 atoms): 36 s on 8 vCPUs (Intel Xeon).", "RPBE single point of a molecule in the DFT code, with a search for lower electronic states (3 atoms): 39 s on 8 vCPUs (Intel Xeon).", "rev-vdW-DF2 single point, with a search for lower electronic states, 2 runs (70 atoms): 547 to 676 s each on 16 vCPUs (AMD EPYC 9755, Intel Xeon).", "RPBE single point, with a search for lower electronic states, 2 runs (70 atoms): 266 to 436 s each on 16 vCPUs (AMD EPYC 9755, Intel Xeon).", "rev-vdW-DF2 single points on 3 structures in the DFT code, with a search for lower electronic states (70 atoms): 1,474 s on 16 vCPUs (Intel Xeon).", "RPBE single points on 3 structures in the DFT code, with a search for lower electronic states (70 atoms): 846 s on 16 vCPUs (Intel Xeon).", "r²SCAN+rVV10 force constants by finite differences in the DFT code, 7 runs (67 to 70 atoms): 842 to 6,484 s each on 16 vCPUs (AMD EPYC, AMD EPYC 9755, Intel Xeon).", "r²SCAN+rVV10 force constants by finite differences in the DFT code (3 atoms): 133 s on 8 vCPUs (Intel Xeon).", "search for paths from an adatom's other sides with the learned potential PET-MAD and D3(BJ) (70 atoms): 776 s on 16 vCPUs (AMD EPYC).", "relaxations with a learned potential, and not DFT (70 atoms): 1 s on one shared H100.", "r²SCAN+rVV10 rough relaxation of a proposed saddle across its mode in the DFT code, with the learned potential PET-MAD choosing the steps, 3 runs (70 atoms): 867 to 909 s each on 16 vCPUs (AMD EPYC 9755).", "r²SCAN+rVV10 rough relaxation of a proposed minimum in the DFT code, with the learned potential PET-MAD choosing the steps, 3 runs (70 atoms): 1,016 to 1,094 s each on 16 vCPUs (AMD EPYC 9755).", "rev-vdW-DF2 single points on 6 structures in the DFT code, with a search for lower electronic states (70 atoms): 2,816 s on 16 vCPUs (AMD EPYC 9755).", "RPBE single points on 6 structures in the DFT code, with a search for lower electronic states (70 atoms): 1,816 s on 16 vCPUs (Intel Xeon 6975P-C)."]}